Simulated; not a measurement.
{"formula": "PuOF", "space_group": "P4/nmm", "property": "a calculation that gave no result", "of": {"calculation": "the phonons' Boltzmann equation", "settings": {"functional": "r2SCAN", "temperature": 300, "grain": 100}}, "method": {"name": "the phonons' Boltzmann equation, for the crystal as relaxed in r²SCAN", "program": "dft"}, "notes": ["The remaining notes are on the crystal's structure and ground state.", "A partly filled 5f shell has several states in r²SCAN, and a calculation can end in one that is up to 0.1 eV per atom above the lowest, with another gap and another ranking of the magnetic orders.", "r²SCAN puts the filled 5f levels of plutonium too high and the empty ones too low, so the real gap may be much wider than r²SCAN's, as it was by 1.5 to 2 eV in our tests of three dioxides.", "r²SCAN can choose the wrong magnetic order, or give one to a crystal that really has none."], "caution": "The crystal's structure or ground state is in some doubt; see the notes after the results.", "structure": {"origin_choice": 2, "cell": {"a": 3.975, "c": 5.724}, "sites": [["Pu", "2c", 0.25, 0.25, 0.2158], ["O", "2a", 0.75, 0.25, 0], ["F", "2b", 0.75, 0.25, 0.5]], "relaxed_in": "r²SCAN", "starting_structure": "a calculated one from the Materials Project"}, "ground_state": {"method": "r²SCAN", "program": "dft", "energy_above_hull_meV_per_atom": 0, "magnetic_order": "antiferromagnetic"}, "notes_on_the_results": {"notes": ["The conductivity isn't settled, since in 1 of the first 2 pairs of displaced supercells the electrons settled with other magnetic moments than the crystal's at rest.", "The remaining notes are on the crystal's structure and ground state.", "The ground state's moments on plutonium are the spins alone, without the orbital moments that spin–orbit coupling brings. The real moments on plutonium, and their order, may be quite different, or they may vanish.", "A distortion to a lower symmetry strains the crystal by up to 1.7% and shifts atoms by up to 0.05 Å, which is averaged out in the structure that is given."]}, "run_times": {"this_calculation": ["Drawing of randomly displaced supercells: 2 s on 4 vCPUs (AMD EPYC).", "r²SCAN single point, with its SCF unconverged (60 atoms, 9 k-points, spin-polarised): 11 min on 16 vCPUs (AMD EPYC).", "r²SCAN single point, 4 runs (spin-polarised): from 3.5 min (36 atoms, 12 k-points) to 2.0 h (60 atoms, 9 k-points) on 16 vCPUs (AMD EPYC), summing to 2.5 h.", "Together these used 43 vCPU-hours."]}}